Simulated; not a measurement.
{"formula": "Ba2SrGa2O6", "space_group": "I4/mmm", "property": "Bader charges", "method": {"name": "r²SCAN, with Bader's analysis of the density", "program": "our DFT code", "known_error": "In our tests on over 100 crystals, our DFT code's and VASP's mean charges of an element differed by 0.01 e in the median, and by about 0.3 e at most, in perchlorates, where our DFT code's match a calculation with all the electrons."}, "notes": ["A Bader charge is not an oxidation state: in a salt it's usually smaller, and in an alloy it also counts how the atoms share the space.", "Our own script averages the atoms' charges, and gives any maximum of the density on a bond between two like atoms of a non-metal or metalloid to those atoms.", "The remaining notes are on the crystal's structure and ground state.", "The gap in r²SCAN is typically 20 to 30% too narrow, by our tests."], "structure": {"cell": {"a": 3.93, "c": 20.93}, "sites": [["Ba", "4e", 0, 0, 0.1798], ["Sr", "2a", 0, 0, 0], ["Ga", "4e", 0, 0, 0.401], ["O", "4e", 0, 0, 0.3111], ["O", "8g", 0, 0.5, 0.0804]], "relaxed_in": "r²SCAN", "starting_structure": "a calculated one from the Open Quantum Materials Database"}, "values": {"mean_charges_e": {"Ba": 1.54, "Sr": 1.6, "Ga": 1.87, "O": -1.4}, "mean_basin_volumes_Å3": {"Ba": 22.5, "Sr": 15.7, "Ga": 8.7, "O": 13.9}}, "ground_state": {"method": "r²SCAN", "program": "our DFT code", "energy_above_hull_meV_per_atom": 47, "magnetic_order": "none"}, "run_times": {"this_property": ["Our DFT code, r²SCAN single point with Bader charges (11 atoms, 256 k-points): 16 s on 4 vCPUs (AMD EPYC)."]}}